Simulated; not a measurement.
{"formula": "La5Si3", "space_group": "I4/mcm", "property": "a calculation that gave no result", "of": {"calculation": "the spins' linear response", "settings": {"transition": "Curie", "functional": "r2SCAN"}}, "method": {"name": "the spins' linear response, for the crystal as relaxed in r²SCAN", "program": "dft"}, "notes": ["The remaining notes are on the crystal's structure and ground state.", "A real form can lie above another if it is made at high pressure or temperature. DFT can also misrank two forms, as r²SCAN puts rutile above anatase, and hcp Co above bcc."], "caution": "The crystal's structure or ground state is in some doubt; see the notes after the results.", "structure": {"cell": {"a": 8.047, "c": 13.946}, "sites": [["La", "4c", 0, 0, 0], ["La", "16l", 0.1792, 0.6792, 0.1472], ["Si", "4a", 0, 0, 0.25], ["Si", "8h", 0.3877, 0.8877, 0]], "relaxed_in": "r²SCAN", "starting_structure": "a measured one from the Crystallography Open Database"}, "ground_state": {"method": "r²SCAN", "program": "dft", "energy_above_hull_meV_per_atom": 6, "magnetic_order": "ferromagnetic", "kind_of_order_is_decided_in_this_method": false}, "notes_on_the_results": {"notes": ["The calculation in r²SCAN gave no ordering temperature. In this calculation the moments die, so there is nothing to couple.", "The remaining notes are on the crystal's structure and ground state.", "The crystal lies 6 meV per atom above another structure of this formula, one from the Materials Project in space group I4/mcm, which starts out like this one and relaxes to a lower minimum.", "The magnetic order is undecided, since the lowest states are too close to rank with confidence. DFT often gives a metal weak moments that the real one lacks, so this one's may not be real.", "The lower structure of this formula is probably the crystal itself, calculated on other k-points, so the energy above the hull may be only their error."]}, "run_times": {"this_calculation": ["r²SCAN single point (16 atoms, 32 k-points, spin-polarised, light settings): 2.2 min on 4 vCPUs (Intel Xeon)."]}}